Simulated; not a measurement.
{"material": "CrSi on β-Ga₂O₃(100)", "family": "contacts to zinc oxide and gallium oxide", "design": {"semiconductor": "beta-Ga2O3", "face": "(100)", "contact": "CrSi"}, "name": "CrSi on β-Ga₂O₃(100)", "semiconductor": "beta-Ga2O3", "semiconductor_face": "(100)", "contact": "CrSi", "contact_structure": "FeSi type", "contact_space_group": "P2_13", "spin": "collinear, started from parallel moments", "terminating_element": null, "segregated_element": null, "method": "Periodic cells of alternating semiconductor and contact, each with two interfaces and its own orientation of the contact, which takes the strain. The learned potential PET-MAD chose each cell's endings and arrangement. The DFT code then relaxed all but the semiconductor's middle in r²SCAN (PAW, 480 eV). That build's own runs of the bulk crystals set its energies and levels against tables of the crystals' lattices, energies of formation and HSE06 band edges. Those tables and the comparison with measurements were made beforehand, with older builds of the DFT code. A barrier joins r²SCAN's Fermi level to the bulk's HSE06 band edges through the electrostatic potential in that middle. It and the interface energy are means of the cell's two interfaces. The interface energy is against the bulk semiconductor and the strained contact, whose strain energy is r²SCAN's, at the chemical potentials given, which are in the middle of any range that is left free, and against the pure element for any added atoms. What any stress in that crystal adds to their difference is taken out. The comparison with measurements doesn't test that strain energy. The interface energy with no reservoir has each cell at the potentials that favour it least, of those that the two crystals allow. A relaxation has settled once its forces are under 0.12 eV/Å and the next step promises under 0.03 eV, or once they are under 0.35 eV/Å and two steps have gained under 0.03 eV.", "check_against_measurements": {"summary": "This method failed its comparison with measurements on such contacts. Against published electron barriers of 28 contacts on ZnO and β-Ga₂O₃, it was 0.57 eV off (root mean square), and 0.28 eV too low on average. The difference between two contacts was 0.75 eV off, which is worse than the 0.25 eV of predicting none, as it makes barriers vary with the metal far more than measured ones do. Compounds and interface energies are unchecked. That comparison came before the search was made to favour stoichiometric faces, and a rerun of most of its cases was still worse than predicting none. The calculated gaps of ZnO and β-Ga₂O₃ are only 2.50 and 4.19 eV, against a measured 3.35 (as quoted in Allen's thesis, University of Canterbury, 2008) and 4.88 (as quoted by Mock et al., Physical Review B 96, 245205, 2017), so hole barriers are probably too low. So these values are this method's, and aren't known to be a real contact's.", "properties": {}}, "notes": ["with one cell, the barrier is that of the arrangement found, and another search could give a different one", "every interface is clean and at 0 K; the search lets the outer 3 to 4 Å of each crystal mix, which for a reactive metal can take up most or all of the contact, as that may be only 11 Å thick", "the search is short and can miss the lowest arrangement, and the barriers have no image lowering or band bending", "the k-mesh is shifted to leave out the zone's centre, so states at a band's very edge aren't sampled; a negative barrier means that the Fermi level lies in the band, and its size is rough", "in choosing the cells, any more or less O than a stoichiometric face has was priced at whichever end of the semiconductor's range of chemical potentials favours it least"], "caution": "Some of these results are doubtful; see the notes after them.", "electron_barrier_eV": 0.86, "hole_barrier_eV": 3.33, "hse06_band_gap_eV": 4.19, "interface_energy_J_per_m2": 0.13, "interface_energy_with_no_reservoir_J_per_m2": 1.9, "values_are": "means over the cells", "cells_without_a_result": 1, "barrier_standard_error_eV": 0.27, "barrier_standard_error_is": "from the 0.27 eV by which such a contact's cells usually scatter", "chemical_potentials_against_the_elements_eV": {"Ga": -2.61, "O": -1.74, "Cr": -0.29, "Si": -0.29}, "cells": [{"contact_face": "(111)", "contact_strains_percent": [3.3, -6.4], "area_angstrom2": 35.3, "formula": "Cr19Ga34O55Si22", "electron_barrier_eV": 0.86, "hole_barrier_eV": 3.33, "interface_energy_J_per_m2": 0.13, "k_mesh": [6, 6, 1], "largest_force_eV_per_angstrom": 0.106, "relaxation_settled": true, "thickest_mixed_layer_angstrom": 0.4, "contact_atoms": 41, "contact_atoms_over_3.6_angstrom_from_the_semiconductors": 24, "structure_from_the_learned_potential": {"lattice_angstrom": [[-6.077, 0.0, 0.0], [-3.038, -5.808, 0.0], [3.202, 1.764, 41.197]], "species": ["Si", "Cr", "Si", "Si", "Si", "Cr", "Cr", "Cr", "O", "Ga", "Si", "O", "O", "O", "Ga", "O", "O", "Ga", "O", "Ga", "O", "Ga", "Ga", "O", "O", "O", "O", "Ga", "Ga", "Ga", "Ga", "O", "O", "O", "O", "O", "O", "O", "O", "Ga", "Ga", "Ga", "Ga", "O", "O", "O", "O", "Ga", "Ga", "Ga", "Ga", "O", "O", "O", "O", "O", "O", "O", "O", "Ga", "Ga", "Ga", "Ga", "O", "O", "O", "O", "Ga", "Ga", "Ga", "Ga", "O", "O", "O", "O", "O", "O", "O", "O", "Ga", "Ga", "Ga", "Ga", "O", "O", "O", "O", "Ga", "Ga", "Ga", "O", "Ga", "O", "O", "O", "O", "Si", "O", "O", "Si", "Si", "Si", "Si", "Cr", "Cr", "Cr", "Si", "Cr", "Si", "Si", "Si", "Cr", "Cr", "Cr", "Si", "Cr", "Si", "Si", "Si", "Cr", "Cr", "Cr", "Si", "Cr", "Si", "Si", "Si", "Cr", "Cr", "Cr"], "cartesian_positions_angstrom": [[-3.973, -3.896, -16.921], [-1.098, -2.041, -16.293], [-2.536, -0.229, -15.927], [-4.972, -1.457, -15.824], [-7.66, -4.281, -15.864], [-5.475, -3.784, -15.117], [-3.372, -5.416, -15.067], [-3.17, -2.602, -14.97], [-3.986, -4.013, -13.986], [-4.144, -0.024, -13.781], [-1.043, -1.98, -13.747], [-0.713, -0.443, -13.267], [-2.554, -2.283, -13.194], [-6.046, -2.966, -13.041], [-5.155, -4.992, -12.735], [-4.622, -4.288, -11.085], [-7.632, -4.123, -11.021], [-2.968, -2.768, -10.868], [-4.528, -1.617, -10.974], [-6.093, -2.807, -10.853], [-1.486, -1.531, -10.87], [-7.6, -5.748, -10.103], [-4.548, -5.787, -9.88], [-6.124, -5.732, -8.997], [-2.985, -5.728, -8.988], [-3.057, -2.932, -8.933], [-6.059, -2.931, -8.925], [-1.522, -2.903, -7.894], [-4.555, -2.875, -7.855], [-3.049, -0.062, -7.035], [-6.067, -0.064, -7.03], [-1.52, -1.265, -7.064], [-4.556, -1.278, -6.971], [-4.556, -4.47, -6.894], [-7.595, -4.461, -6.88], [-3.043, -5.658, -5.061], [-6.071, -5.658, -5.062], [-3.038, -3.038, -4.931], [-6.076, -3.038, -4.931], [-7.596, -4.247, -4.864], [-4.557, -4.247, -4.864], [-6.076, -1.428, -4.054], [-3.038, -1.428, -4.054], [-4.557, -1.385, -3.02], [-1.519, -1.385, -3.02], [-7.596, -4.382, -2.931], [-4.557, -4.382, -2.931], [-6.076, -4.339, -1.897], [-3.038, -4.339, -1.897], [-4.557, -1.52, -1.087], [-1.519, -1.52, -1.087], [-3.038, -2.729, -1.02], [-6.076, -2.729, -1.02], [-3.038, -0.118, -0.913], [-6.076, -0.118, -0.913], [-4.557, -1.303, 0.913], [-1.519, -1.303, 0.913], [-7.596, -4.5, 1.02], [-4.557, -4.5, 1.02], [-6.076, -5.709, 1.087], [-3.038, -5.709, 1.087], [-4.557, -2.89, 1.897], [-1.519, -2.89, 1.897], [-3.038, -2.847, 2.931], [-6.076, -2.847, 2.931], [-3.038, -0.036, 3.02], [-6.076, -0.036, 3.02], [-4.557, -5.802, 4.054], [-7.596, -5.802, 4.054], [-3.038, -2.982, 4.864], [-6.076, -2.982, 4.864], [-7.596, -4.192, 4.931], [-4.557, -4.192, 4.931], [-1.515, -1.575, 5.058], [-4.561, -1.579, 5.059], [-3.032, -2.757, 6.878], [-6.082, -2.768, 6.899], [-3.048, -0.164, 6.971], [-6.069, -0.165, 6.986], [-1.522, -1.358, 7.04], [-4.558, -1.374, 7.047], [-3.009, -4.346, 7.82], [-6.099, -4.371, 7.842], [-4.542, -4.334, 8.827], [-7.606, -4.339, 8.916], [-1.537, -1.468, 9.005], [-4.548, -1.455, 9.024], [-6.087, -1.497, 9.982], [-3.034, -1.431, 10.099], [-4.607, -4.263, 10.698], [-6.045, -5.562, 10.86], [-7.514, -4.25, 10.873], [-3.049, -3.121, 10.929], [-6.053, -3.026, 10.994], [-3.138, -5.76, 11.122], [-7.721, -4.737, 12.834], [-6.124, -0.095, 12.825], [-1.59, -0.808, 13.104], [-5.167, -1.401, 13.161], [-3.986, -4.0, 14.006], [-7.512, -4.228, 14.437], [-2.083, -0.618, 14.683], [-4.895, -1.711, 14.756], [-2.981, -2.676, 15.662], [-3.052, -5.507, 15.773], [-5.541, -4.035, 15.722], [-6.834, -2.004, 16.223], [-3.952, -0.093, 16.424], [-4.844, -5.351, 17.506], [-2.428, -4.22, 17.568], [-4.425, -2.4, 17.475], [-6.268, -3.567, 18.141], [-6.122, -0.738, 18.207], [-2.205, -1.942, 18.215], [-3.833, -0.167, 18.921], [-3.998, -4.04, 19.45], [-7.884, -3.469, 20.05], [-5.489, -2.301, 20.087], [-1.41, -0.497, 20.137], [-3.21, -1.692, 20.836], [-6.101, -4.598, 20.857], [-5.267, -0.083, 20.877], [-3.819, -4.056, 21.721], [-7.036, -2.154, 22.009], [-4.831, -1.553, 22.75], [-2.462, -0.395, 22.773], [-7.486, -4.444, 22.786], [-3.229, -5.613, 23.474], [-3.01, -2.677, 23.498], [-5.325, -3.988, 23.562]]}, "structure_relaxed_in_r2scan": {"lattice_angstrom": [[-6.077, 0.0, 0.0], [-3.038, -5.808, 0.0], [3.21, 1.786, 41.229]], "species": ["Si", "Cr", "Si", "Si", "Si", "Cr", "Cr", "Cr", "O", "Ga", "Si", "O", "O", "O", "Ga", "O", "O", "Ga", "O", "Ga", "O", "Ga", "Ga", "O", "O", "O", "O", "Ga", "Ga", "Ga", "Ga", "O", "O", "O", "O", "O", "O", "O", "O", "Ga", "Ga", "Ga", "Ga", "O", "O", "O", "O", "Ga", "Ga", "Ga", "Ga", "O", "O", "O", "O", "O", "O", "O", "O", "Ga", "Ga", "Ga", "Ga", "O", "O", "O", "O", "Ga", "Ga", "Ga", "Ga", "O", "O", "O", "O", "O", "O", "O", "O", "Ga", "Ga", "Ga", "Ga", "O", "O", "O", "O", "Ga", "Ga", "Ga", "O", "Ga", "O", "O", "O", "O", "Si", "O", "O", "Si", "Si", "Si", "Si", "Cr", "Cr", "Cr", "Si", "Cr", "Si", "Si", "Si", "Cr", "Cr", "Cr", "Si", "Cr", "Si", "Si", "Si", "Cr", "Cr", "Cr", "Si", "Cr", "Si", "Si", "Si", "Cr", "Cr", "Cr"], "cartesian_positions_angstrom": [[-4.044, -3.908, -16.864], [-1.107, -2.026, -16.346], [-2.549, -0.245, -15.979], [-5.032, -1.449, -15.814], [-7.756, -4.253, -15.867], [-5.585, -3.812, -15.046], [-3.431, -5.425, -14.971], [-3.271, -2.625, -14.85], [-4.108, -4.039, -13.919], [-4.123, -0.07, -13.871], [-1.122, -2.004, -13.71], [-0.764, -0.474, -13.212], [-2.586, -2.341, -13.036], [-6.114, -2.996, -13.018], [-5.234, -5.059, -12.662], [-4.639, -4.294, -11.047], [-7.63, -4.13, -10.963], [-2.96, -2.765, -10.947], [-4.539, -1.624, -10.943], [-6.094, -2.814, -10.842], [-1.474, -1.539, -10.803], [-7.601, -5.762, -10.084], [-4.546, -5.784, -9.854], [-6.125, -5.738, -8.966], [-2.984, -5.734, -8.954], [-3.061, -2.93, -8.937], [-6.058, -2.935, -8.898], [-1.534, -2.906, -7.908], [-4.546, -2.877, -7.86], [-3.051, -0.068, -7.032], [-6.067, -0.075, -7.024], [-1.524, -1.277, -7.029], [-4.556, -1.288, -6.94], [-4.555, -4.475, -6.872], [-7.598, -4.464, -6.86], [-3.045, -5.653, -5.038], [-6.073, -5.651, -5.04], [-3.038, -3.038, -4.931], [-6.076, -3.038, -4.931], [-7.596, -4.247, -4.864], [-4.557, -4.247, -4.864], [-6.076, -1.428, -4.054], [-3.038, -1.428, -4.054], [-4.557, -1.385, -3.02], [-1.519, -1.385, -3.02], [-7.596, -4.382, -2.931], [-4.557, -4.382, -2.931], [-6.076, -4.339, -1.897], [-3.038, -4.339, -1.897], [-4.557, -1.52, -1.087], [-1.519, -1.52, -1.087], [-3.038, -2.729, -1.02], [-6.076, -2.729, -1.02], [-3.038, -0.118, -0.913], [-6.076, -0.118, -0.913], [-4.557, -1.303, 0.913], [-1.519, -1.303, 0.913], [-7.596, -4.5, 1.02], [-4.557, -4.5, 1.02], [-6.076, -5.709, 1.087], [-3.038, -5.709, 1.087], [-4.557, -2.89, 1.897], [-1.519, -2.89, 1.897], [-3.038, -2.847, 2.931], [-6.076, -2.847, 2.931], [-3.038, -0.036, 3.02], [-6.076, -0.036, 3.02], [-4.557, -5.802, 4.054], [-7.596, -5.802, 4.054], [-3.038, -2.982, 4.864], [-6.076, -2.982, 4.864], [-7.596, -4.192, 4.931], [-4.557, -4.192, 4.931], [-1.516, -1.582, 5.033], [-4.562, -1.584, 5.034], [-3.037, -2.757, 6.858], [-6.08, -2.77, 6.878], [-3.045, -0.155, 6.94], [-6.073, -0.155, 6.959], [-1.522, -1.355, 7.03], [-4.557, -1.364, 7.039], [-3.022, -4.344, 7.83], [-6.092, -4.375, 7.85], [-4.546, -4.331, 8.839], [-7.607, -4.346, 8.895], [-1.539, -1.471, 8.964], [-4.547, -1.45, 8.988], [-6.089, -1.51, 9.945], [-3.032, -1.434, 10.072], [-4.598, -4.266, 10.751], [-6.054, -5.568, 10.817], [-7.509, -4.254, 10.869], [-3.034, -3.121, 10.865], [-6.053, -3.029, 10.949], [-3.169, -5.797, 11.072], [-7.745, -4.725, 12.763], [-6.221, -0.11, 12.772], [-1.653, -0.919, 13.067], [-5.209, -1.368, 13.136], [-4.076, -4.059, 13.849], [-7.548, -4.228, 14.355], [-2.154, -0.667, 14.634], [-4.928, -1.783, 14.702], [-3.043, -2.804, 15.676], [-3.172, -5.519, 15.682], [-5.573, -4.078, 15.65], [-6.888, -2.028, 16.164], [-3.992, -0.182, 16.402], [-4.937, -5.388, 17.5], [-2.48, -4.318, 17.599], [-4.531, -2.403, 17.48], [-6.356, -3.587, 18.103], [-6.195, -0.748, 18.176], [-2.33, -2.004, 18.179], [-3.925, -0.15, 18.954], [-4.042, -4.079, 19.42], [-7.966, -3.458, 20.076], [-5.579, -2.327, 20.028], [-1.509, -0.549, 20.096], [-3.352, -1.699, 20.839], [-6.145, -4.588, 20.869], [-5.421, -0.115, 20.878], [-3.895, -4.066, 21.741], [-7.076, -2.169, 22.071], [-4.895, -1.528, 22.801], [-2.508, -0.391, 22.754], [-7.556, -4.467, 22.762], [-3.28, -5.616, 23.526], [-3.077, -2.668, 23.518], [-5.402, -3.986, 23.617]]}}], "notes_on_the_results": {"notes": ["in cell 1 one or more of the contact's atoms have at least four O neighbours, as in their oxide, which the mixed layer's thickness can miss; the barrier is that of this reacted interface", "in cell 1 the two interfaces together hold much more O than the semiconductor's formula gives, as the search could add and remove atoms; a real contact with less O to draw on could have another barrier", "the search could add or remove atoms at the chemical potentials given, as if from a reservoir, and the interface energy includes what that gained; had the two crystals been their only source, with pure elements left over, the same cells would give 1.90 J/m², or less if those elements reacted in turn", "the valence edge is the highest level on the k-mesh, without spin–orbit coupling, so the gap and the hole barrier may be a little over this method's converged values", "the learned potential has no spin; in r²SCAN the moments were started parallel, and some may have turned over; no other start was tried, though another order may lie lower, and the real crystal may be antiferromagnetic or nonmagnetic"]}, "run_times": ["structure search with the learned potential PET-MAD, 2 runs (130 to 132 atoms): 665 to 673 s each on 16 vCPUs (AMD EPYC, Intel Xeon).", "r²SCAN relaxation, with no result: 6,057 s on 16 vCPUs (Intel Xeon).", "r²SCAN relaxation (130 atoms): 4,673 s on 16 vCPUs (Intel Xeon).", "r²SCAN relaxation of a contact's cell (130 atoms): 1,063 s on 32 vCPUs (Intel Xeon).", "r²SCAN single point of a contact's cell (130 atoms): 659 s on 60 vCPUs (AMD EPYC).", "r²SCAN single point of the bulk semiconductor in the DFT code (10 atoms): 6 s on 16 vCPUs (AMD EPYC).", "r²SCAN single points of the bulk references in the DFT code, 5 runs (1 to 10 atoms): 4 to 12 s each on 8 vCPUs (AMD EPYC, Intel Xeon).", "r²SCAN single points of the bulk references in the DFT code (2 atoms): 5 s on 16 vCPUs (AMD EPYC).", "r²SCAN relaxation of the bulk contact, strained and unstrained, in the DFT code (8 atoms): 612 s on 4 vCPUs (Intel Xeon)."]}